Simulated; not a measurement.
{"formula": "Rb5CuP2", "space_group": "R-3m", "property": "electric field gradients and quadrupole couplings", "method": {"name": "r²SCAN+rVV10", "program": "dft", "known_error": "In our tests on 74 crystals, 83 quadrupole couplings of various elements lay typically 10% from the measured ones, and within 25% four times in five, though small ones can be far off."}, "notes": ["The gradients are for atoms at rest. Vzz is the tensor's principal value of largest size. A coupling is the size of eQVzz/h, for the isotope's tabulated quadrupole moment Q (Stone, IAEA, INDC(NDS)-0833, 2021). A site's number counts its element's sites in the structure's order.", "The remaining notes are on the crystal's structure and ground state.", "The gap in r²SCAN+rVV10 is typically 20 to 30% too narrow, by our tests."], "structure": {"cell": {"a": 5.797, "c": 26.182}, "sites": [["Rb", "3a", 0, 0, 0], ["Rb", "6c", 0, 0, 0.1389], ["Rb", "6c", 0, 0, 0.2834], ["Cu", "3b", 0, 0, 0.5], ["P", "6c", 0, 0, 0.4154]], "relaxed_in": "r²SCAN+rVV10", "starting_structure": "a calculated one from the Alexandria database"}, "values": {"sites": {"Rb1": {"Vzz_1e21_V_per_m2": 0.82, "asymmetry": 0.0, "isotope": "87Rb", "quadrupole_coupling_size_MHz": 2.64, "highest_NQR_line_MHz": 1.32}, "Rb2": {"Vzz_1e21_V_per_m2": 6.35, "asymmetry": 0.0, "isotope": "87Rb", "quadrupole_coupling_size_MHz": 20.5, "highest_NQR_line_MHz": 10.2}, "Rb3": {"Vzz_1e21_V_per_m2": 2.25, "asymmetry": 0.0, "isotope": "87Rb", "quadrupole_coupling_size_MHz": 7.28, "highest_NQR_line_MHz": 3.64}, "Cu": {"Vzz_1e21_V_per_m2": -10.8, "asymmetry": 0.0, "Vzz_axis": "along c (towards a neighbouring P)", "isotope": "63Cu", "quadrupole_coupling_size_MHz": 57.5, "highest_NQR_line_MHz": 28.8}, "P": {"Vzz_1e21_V_per_m2": -0.69, "asymmetry": 0.0}}}, "ground_state": {"method": "r²SCAN+rVV10", "program": "dft", "energy_above_hull_meV_per_atom": 0, "magnetic_order": "none"}, "notes_on_the_results": {"notes": ["By Löwdin's projections, Cu's d orbitals hold 9.79 electrons, and dxy + dx²−y² − (dxz + dyz)/2 − dz² is +0.16, with z along the axis of Vzz. These counts move charge from anions to cations, so they compare only between sites with like neighbours, and to about 0.03 electron. A positive imbalance makes Vzz more positive, but uneven p orbitals, which aren't counted, often outweigh it."]}, "run_times": {"this_property": ["r²SCAN+rVV10 single point with electric field gradients (8 atoms, 196 k-points): 19 s on 4 vCPUs (Intel Xeon).", "r²SCAN+rVV10 single point (8 atoms, 196 k-points): 23 s on 4 vCPUs (Intel Xeon).", "Together these used 2.8 vCPU-minutes."]}}